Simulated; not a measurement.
{"formula": "AgZn2AlSe4", "space_group": "I-42m", "property": "point defect", "of": {"defect": "Yb on Ag's site"}, "method": {"name": "HSE06 supercell at one k-point, with the atoms held where r²SCAN left them after a search in PBEsol, and corrected for its size", "program": "VASP 6.6.1, with our DFT code for the band gap and the permittivities, and pydefect 0.10.1 for the correction", "known_error": "Levels of a 4f shell weren't checked against measurement, but in r²SCAN Eu's lay 1.1 and 2.9 eV nearer the valence band, in two crystals, than an empirical model of spectra puts them."}, "notes": ["Charges from +2 to −1 were calculated, in a supercell of 48 atoms whose images lie 10.8 Å apart. There, at one mean-value k-point, away from Γ, VASP relaxed 13 defect structures with PBEsol, and then, with r²SCAN, the best at each charge that the defect held. A relaxation stops, often at its first step in the second functional, once it is predicted to gain under 4 meV more in the first or 8 meV in the second, and that gain is counted. One that runs out of steps may have up to 50 meV left. The size correction (after Kumagai and Oba) uses a static permittivity of 9.0 to 9.3 by axis.", "The remaining notes are on the crystal's structure and ground state.", "r²SCAN puts Cu's and Ag's filled d levels too high, so such a compound's gap is typically 0.6 to 1.1 eV too narrow, and can close."], "caution": "Some of these results are doubtful; see the notes after them.", "structure": {"cell": {"a": 5.813, "c": 11.202}, "sites": [["Ag", "2a", 0, 0, 0], ["Zn", "4d", 0, 0.5, 0.25], ["Al", "2b", 0, 0, 0.5], ["Se", "8i", 0.2328, 0.2328, 0.3714]], "relaxed_in": "r²SCAN", "starting_structure": "a calculated one, made by putting other elements into a structure from the Materials Project or the Crystallography Open Database and relaxing it with the learned potential PET-OMat"}, "values": {"stable_charges": null, "transition_levels": null}, "ground_state": {"method": "r²SCAN", "program": "our DFT code", "energy_above_hull_meV_per_atom": 10, "magnetic_order": "none"}, "notes_on_the_results": {"notes": ["VASP then ran HSE06 on three of the defect's structures and on the perfect cell, with the atoms held. Those are the states that were stable in r²SCAN or might become so, with any other spin that lay lowest in PBEsol but that neither of the two could hold, and the hybrid hasn't tested any other charge. The valence-band top is the perfect cell's highest level, moved by r²SCAN's step from its k-point to the true top, and the gap of 2.2 eV is HSE06's by our DFT code.", "Its levels in HSE06 aren't settled, since not every run finished soundly.", "Counting from the valence-band top, the study from r²SCAN's energies, in the same gap, has (+2/+1) at 0.39 eV; (+1/0) shallow, about 0.025 eV from the conduction-band bottom by a hydrogen-like model. Not all of that study's levels are settled.", "These further numbers aren't settled. By HSE06's own states, at +1 and 0, the charge is +1 throughout the gap."]}, "run_times": {"this_property": ["Our DFT code, r²SCAN single point (8 atoms, 75 k-points): 8 s on 4 vCPUs (Intel Xeon Platinum 8488C).", "Our DFT code, HSE06 single point with band energies (8 atoms, 75 k-points, bands at 3 k-points): 44 s on 16 vCPUs (Intel Xeon).", "Our DFT code, r²SCAN single point with band energies (8 atoms, 5×5×5 k-mesh, bands at 4 k-points): 10 s on 4 vCPUs (Intel Xeon).", "Our DFT code, r²SCAN DFPT Γ-point phonons, permittivity and Born charges with their ground state (8 atoms, 75 k-points, 7×7×7 k-mesh for the density and further k-points of its own for the field's response): 45 s on 16 vCPUs (AMD EPYC).", "pydefect, finite-size charge corrections, 15 runs: 2 to 3 s each on 4 vCPUs, summing to 32 s.", "Its runs, timed or not, include those on the perfect crystal, and the semilocal search for the defect's structures."]}}